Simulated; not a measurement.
{"formula": "Mn2NbSe6", "space_group": "C2/m", "property": "pair of antisites", "of": {"defect": "Mn and Nb on each other's sites", "charge": 0}, "method": {"name": "r²SCAN+rVV10 supercell, relaxed in a fixed cell", "program": "dft", "known_error": "It wasn't checked against measurement; in our tests larger cells changed it by up to 0.52 eV, and may change it by more where the two atoms aren't neighbours or leave their sites."}, "notes": ["Two nearby atoms of unlike elements, from among Mn and Nb, were exchanged in a ferromagnetic supercell of 54 atoms that repeats every 10.7 Å, and all atoms were relaxed in the fixed cell.", "The remaining notes are on the crystal's structure and ground state.", "Without a U, r²SCAN+rVV10 can turn an insulating sulfide or selenide with moments into a metal, as r²SCAN did GaV₄S₈ in our tests, though most such metals had no gap in HSE06 either.", "r²SCAN+rVV10 can give a metal moments that are too large, or that the real one lacks, and can choose the wrong order."], "caution": "Some of these results are doubtful; see the notes after them.", "structure": {"cell": {"a": 13.425, "b": 3.561, "c": 8.561, "beta": 106.36}, "sites": [["Mn", "4i", 0.3322, 0, 0.6672], ["Nb", "2a", 0, 0, 0], ["Se", "4i", 0.1448, 0, 0.5235], ["Se", "4i", 0.1967, 0, 0.1415], ["Se", "4i", 0.4735, 0, 0.2061]], "relaxed_in": "r²SCAN+rVV10", "starting_structure": "a calculated one from the Alexandria database"}, "values": {"energy_to_exchange_two_nearby_atoms_eV": 0.04}, "ground_state": {"method": "r²SCAN+rVV10", "program": "dft", "energy_above_hull_meV_per_atom": 43, "magnetic_order": "ferromagnetic"}, "notes_on_the_results": {"notes": ["The pair is Mn–Nb (3.57 Å), whose exchange takes 0.04 eV.", "The mean distance to the atoms that were nearest to each site goes from 2.50 to 2.59 Å with Nb on Mn's site (6 Se, which end at 2.51 to 2.69 Å) and from 2.59 to 2.51 Å with Mn on Nb's site (6 Se).", "The exchanged atoms' moments: Nb +0.4 μB, against +0.4 on its own site; Mn +3.4 μB, against +3.4 on its own site. Each is counted in a sphere whose size follows the atom's shortest bond, so part of a change can come from that. It changes the crystal's net moment by +0.86 μB.", "A learned potential (PET-OMat) gave DFT its first guess. It finds the crystal itself ready to distort, which may be its own error, so it didn't look for other minima, and one may be lower."]}, "run_times": {"this_property": ["The learned potential PET-OMat, relaxations of a supercell with an antisite pair (54 atoms, 1 defect position): 41 s on 16 vCPUs (AMD EPYC).", "r²SCAN+rVV10 relaxation in a fixed cell, 2 runs (54 atoms, 16 k-points, spin-polarised): 2.6 min (5 steps) and 7.3 min (13 steps) on 16 vCPUs (AMD EPYC).", "r²SCAN+rVV10 single point, 6 runs (spin-polarised): from 93 s (54 atoms, 16 k-points) to 11 min (54 atoms, 144 k-points) on 16 vCPUs, summing to 25 min.", "r²SCAN+rVV10 single point (9 atoms, 96 k-points, spin-polarised): 25 s on 4 vCPUs (Intel Xeon).", "Together these used 9.5 vCPU-hours.", "Its runs, timed or not, include those on the perfect crystal."]}}